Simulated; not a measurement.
{"formula": "CsCuInCl6", "space_group": "C2", "property": "magnetic ground state among collinear orders", "method": {"name": "r²SCAN+rVV10", "program": "dft", "known_error": "On insulators without a U in our tests, it told rightly whether a magnet has a net moment or is an antiferromagnet in 124 of 135, missed measured ordered moments by 0.4 μB on average, and gave an order to 9 of 22 that really have none. Its competing phases and elements may have used any of our builds. Put on one zero, their energies agreed within 0.13 meV per atom in nine of ten, but about one magnetic run in fifty ended in another state."}, "notes": ["The moments are spins alone, and a site's is that within a sphere whose radius is about 0.4 of its atom's shortest bond.", "A label such as Cl1 counts that element's sites, in the structure's order.", "Without a U, the gap in r²SCAN+rVV10 of a compound with moments on an open d shell can be several times too narrow."], "caution": "Some of these results are doubtful; see the notes after them.", "values": {"magnetic_order": "ferromagnetic", "kind_of_order_is_decided_in_this_method": false, "net_moment_μB_per_formula_unit": 1.0, "magnetisation_T": 0.042, "site_moments_μB": {"Cu": 0.59, "Cl1": 0.09, "Cl3": 0.08}, "list_of_orders": [{"order": "spins opposed in none of the Cu–Cu pairs at 6.28 Å and all at 7.78 Å", "energy_meV_per_magnetic_atom": -0.2}, {"order": "spins opposed in half of the Cu–Cu pairs at 6.28 Å and none at 7.78 Å", "energy_meV_per_magnetic_atom": -0.1}, {"order": "spins opposed in half of the Cu–Cu pairs at 6.28 Å and all at 7.78 Å", "energy_meV_per_magnetic_atom": 0.0}, {"order": "parallel spins", "energy_meV_per_magnetic_atom": 0}, {"order": "spins opposed in all of the Cu–Cu pairs at 6.28 Å and all at 7.78 Å", "energy_meV_per_magnetic_atom": 0.1}]}, "structure": {"cell": {"a": 6.729, "b": 10.6, "c": 7.775, "beta": 95.23}, "sites": [["Cs", "2a", 0, 0, 0], ["Cu", "2b", 0, 0.7034, 0.5], ["In", "2b", 0, 0.3573, 0.5], ["Cl", "4c", 0.129, 0.5481, 0.6814], ["Cl", "4c", 0.18, 0.2197, 0.7146], ["Cl", "4c", 0.1821, 0.854, 0.6594]], "relaxed_in": "r²SCAN+rVV10", "starting_structure": "a calculated one from the Alexandria database"}, "ground_state": {"method": "r²SCAN+rVV10", "program": "dft", "energy_above_hull_meV_per_atom": 51}, "notes_on_the_results": {"notes": ["By their coarse meshes of k-points, the list's energies can be several meV off.", "The lowest orders that were compared lie within 1 meV per magnetic atom of each other, so in this method the crystal would order only below about 10 K, if at all, unless other pairs of spins couple more strongly.", "The magnetic order is undecided, since the lowest states are too close to rank with confidence. One of them has opposed spins and no net moment, and the values are for another.", "No state is clearly lower than this one, of those found from seven collinear starts. The list's distances and energies, per Cu, are from rougher runs with fewer k-points, on the structure relaxed from parallel spins. With the full k-points, and relaxed only where that promised a gain, the best other state lies 0.2 meV per Cu lower. That is so slight that parallel spins are shown by convention. In the rougher runs, an opposed order at +0.1 meV per Cu has a gap in r²SCAN+rVV10 that is 0.05 eV wider than parallel spins'. The list leaves out further states, from +0.3 up."]}}